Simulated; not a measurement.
{"formula": "Cu2Zn0.125Mg0.875SiS4", "space_group": "Pmn2_1", "property": "random alloy", "of": {"alloy": "Cu2Zn1-xMgxSiS4", "x": 0.875}, "method": {"name": "r²SCAN on a special quasirandom cell of 128 atoms, at 0 K and without the entropy of mixing; the gap is HSE06's without spin–orbit coupling, self-consistent on one k-point, plus what a dense mesh adds in the end members, and with degenerate band edges averaged", "program": "The DFT code, and icet 4.0 for the arrangement", "known_error": "In our tests on 80 compounds of Cu or Ag, HSE06 missed the measured gap by 0.35 eV on average, and was usually too narrow."}, "notes": ["A point with no name holds a band edge of an end member, and in the alloy may lie on a valley's slope.", "In our tests two codes' mixing energies differed by up to 1.3 meV per atom, which here would be 0.10 eV in the interaction parameter.", "The cell holds only 2 Zn atoms, so it is a rough stand-in for a random alloy, above all for the bowing.", "The distances are means over each shared site's 4 nearest atoms.", "Coordinates of k are in the reciprocal axes of the conventional cell."], "structure": {"cell": {"a": 7.514, "b": 6.406, "c": 6.163}, "sites": [["Cu", "4b", 0.2482, 0.1761, 0], [{"Zn": 0.125, "Mg": 0.875}, "2a", 0, 0.3445, 0.4898], ["Si", "2a", 0, 0.677, 0.9917], ["S", "2a", 0, 0.3581, 0.887], ["S", "2a", 0, 0.6934, 0.3391], ["S", "4b", 0.2295, 0.8374, 0.8694]], "relaxed_in": "r²SCAN", "starting_structure": "one between the relaxed Cu2ZnSiS4 and Cu2MgSiS4, both begun in the structure of Cu2ZnSiS4, which is a measured one from the Crystallography Open Database"}, "values": {"band_gap_eV": 2.98, "band_gap_with_spin_orbit_eV": 2.97, "gap_type": "direct", "valence_top_at": "Γ", "conduction_bottom_at": "Γ", "gaps_to_the_conduction_edge_at_other_points_eV": {"near k = (0, 0, 0.4)": 3.24, "near k = (0, 0, 0.22)": 3.37, "zone-boundary point k = (0, 0.5, 0)": 3.4}, "bowing_at_this_x_eV": 0.37, "end_members_gaps_in_this_structure_eV": {"Cu2ZnSiS4": 2.67, "Cu2MgSiS4": 3.07}, "mixing_energy_meV_per_atom": 0.5, "interaction_parameter_eV_per_shared_site": 0.04, "formation_energy_eV_per_atom": -0.825, "density_g_per_cm3": 3.5, "volume_Å3_per_atom": 18.54, "volume_above_vegards_law_percent": 0.0, "mean_nearest_neighbour_distances_Å": {"Zn–S": 2.37, "Mg–S": 2.46}}, "ground_state": {"method": "r²SCAN", "program": "dft", "energy_above_hull_meV_per_atom": 3}, "notes_on_the_results": {"notes": ["The structure is the supercell's average, in Cu2ZnSiS4's symmetry, and the atoms lie up to 0.10 Å from its sites. A learned potential took the relaxation's first steps, and DFT finished it.", "The formation energy is relative to fcc Cu, hcp Mg, hcp Zn, diamond Si and orthorhombic S₈."]}, "run_times": {"this_property": ["r²SCAN single point, 2 runs (16 atoms): 17 s (150 k-points) and 30 s (36 k-points, spin-polarised) on 4 vCPUs (AMD EPYC).", "r²SCAN relaxation (16 atoms, 36 k-points, 4 steps): 11 s on 4 vCPUs (AMD EPYC).", "r²SCAN single point with band energies (16 atoms, 36 k-points, bands at 72 k-points): 8 s on 16 vCPUs (AMD EPYC).", "r²SCAN single point with band energies (16 atoms, 36 k-points, bands at 4 k-points): 16 s on 4 vCPUs (AMD EPYC).", "The learned potential PET-MAD, first guess at the structure, which DFT may not use (16 atoms): 14 s on 4 vCPUs (AMD EPYC).", "r²SCAN single point, 4 runs (16 atoms): from 23 s (36 k-points, spin-polarised) to 33 s (64 k-points) on 4 vCPUs (AMD EPYC), summing to 1.8 min.", "r²SCAN relaxation (16 atoms, 36 k-points, 5 steps): 21 s on 4 vCPUs (AMD EPYC).", "r²SCAN relaxation (128 atoms, 2×2×2 k-mesh, 4 steps): 2.0 min on 16 vCPUs (AMD EPYC).", "r²SCAN single point with band energies, 2 runs: 12 s (16 atoms, 36 k-points, bands at 72 k-points) and 45 s (128 atoms, 1 k-point, bands at 4 k-points) on 16 vCPUs (AMD EPYC).", "r²SCAN single point with band energies, 3 runs (16 atoms, bands at 4 k-points): from 9 s to 14 s (both of those: 8 k-points) on 4 vCPUs (AMD EPYC), summing to 36 s.", "The learned potential PET-MAD, relaxations of the shaken end members, with the choice of their supercell (128 atoms): 54 s on 4 vCPUs (AMD EPYC).", "HSE06 single point with band energies, 4 runs (16 atoms, bands at 4 k-points): from 26 s to 40 s (both of those: 36 k-points) on 16 vCPUs (AMD EPYC), summing to 2.1 min.", "icet and the learned potential PET-MAD, search for a special quasirandom structure, and its relaxation to start DFT from (128 atoms): 45 s on 4 vCPUs (AMD EPYC).", "r²SCAN+SOC single point with band energies, 2 runs (16 atoms, 8 k-points, bands at 4 k-points): 27 to 36 s each on 4 vCPUs (AMD EPYC).", "HSE06 single point with unfolded bands (128 atoms, 1 k-point, bands at 4 k-points): 50 min on 32 vCPUs (AMD EPYC).", "Together these used 29 vCPU-hours.", "Its runs, timed or not, include those on its pure end members."]}}